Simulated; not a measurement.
{"formula": "VCr2C", "space_group": "Cmcm", "property": "dilute substitutional solute", "of": {"solute": "Nb"}, "method": {"name": "r²SCAN supercell, relaxed in a fixed cell and corrected for its strain", "program": "dft", "known_error": "In pure non-magnetic metals, plain r²SCAN missed 22 measured heats of solution by 0.13 eV on average and up to 0.5, 32 changes of volume by 0.6 Å³ and up to 3.8, with transition metals' the worst, and 18 bindings with a vacancy by 0.07 eV and up to 0.2, and all three heats at saturation were 0.3 to 0.7 eV too high; no compound was checked."}, "notes": ["One atom of Nb took the place of one of V or Cr or C in a supercell of 96 atoms that repeats every 10.6 Å, and the atoms were relaxed in the fixed cell. Each of three unlike sites was calculated.", "The remaining notes are on the crystal's structure and ground state.", "r²SCAN puts the magnetic metals Cr, Fe and Co too low in energy beside many of their compounds, so one that has been made can seem unstable, most of all where that element is among its competing phases."], "caution": "Some of these results are doubtful; see the notes after them.", "values": {"replaces": "V", "heat_of_solution_from_its_element_eV": -0.78, "chemical_potential_of_the_replaced_atom_for_that_heat_from_its_element_eV": -1.2, "heat_of_solution_at_saturation_eV": 0.49, "change_of_volume_Å3_per_solute_atom": 4.6}, "structure": {"cell": {"a": 2.883, "b": 8.332, "c": 6.569}, "sites": [["V", "4c", 0, 0.0552, 0.25], ["Cr", "8f", 0, 0.3499, 0.0568], ["C", "4c", 0, 0.7604, 0.25]], "relaxed_in": "r²SCAN", "starting_structure": "a calculated one from the Alexandria database"}, "ground_state": {"method": "r²SCAN", "program": "dft", "energy_above_hull_meV_per_atom": 199, "magnetic_order": "none"}, "notes_on_the_results": {"notes": ["Its heat of solution on V is −0.78 eV, counted from bcc Nb (space group Im-3m), so dissolving it gives off heat. By these energies the host lies above a mixture of other phases, and so can't grow in equilibrium. The conditions that those would set stand in for its growth, with a chemical potential, counted from the element at 0 K, of −1.20 eV for V. The heat would be 0.85 eV on Cr and 6.32 eV on C. At saturation the heat on V is 0.49 eV, with chemical potentials, counted from the elements at 0 K, of −1.27 eV for Nb and −1.20 eV for V, in equilibrium with solid V₆C₅ from the Materials Project and solid Nb₆C₅ from the Materials Project. The higher the heat at saturation, the less dissolves. The host lies 199 meV per atom above its competing phases of other formulas, and is taken as level with them for the chemical potentials, which is a convention: setting them by the host and some of those phases could move a heat by many times that much. Such a host may gain by merely losing an atom of V, so this heat doesn't show that the Nb is bound in the empty site.", "With the Nb on V, relaxing moves the nearest atoms: 3 C by 0.05 Å outwards on average; 8 Cr by 0.04 Å outwards. The Nb ends 0.03 Å off the site, and as nearest neighbours has 3 C at 2.33 to 2.45 Å and 8 Cr at 2.60 to 2.64 Å. By the cell's stress and the host's bulk modulus, each atom of Nb would swell the crystal by 4.6 Å³, or 47% of a mean atom's volume. For the fixed cell's strain, 0.01 eV has been taken off its energy there. The Nb has next to no moment.", "On Cr the Nb would change the volume by +7.2 Å³, and has 3 C at 2.20 to 2.32 Å, 4 Cr at 2.44 to 2.60 Å and 2 V at 2.62 Å. On C it would change the volume by +17.0 Å³, ends 0.62 Å off the site, and has 1 C at 2.26 Å, 6 Cr at 2.28 to 2.58 Å and 2 V at 2.39 to 2.53 Å.", "No site between the atoms was calculated. Each cell was relaxed again after the Nb had been pushed 0.3 Å off its place, so that no symmetry could hold it. That lowered the cell's energy by 0.54 eV for the lone Nb on C, and the results above are for that form. A lower form may still have been missed. Zero-point motion and the entropy of vibrations are left out."]}, "run_times": {"this_property": ["Choice of a supercell: 2 s on 16 vCPUs (Intel Xeon).", "r²SCAN single point, 11 runs: from 28 s (8 atoms, 2,304 k-points) to 6.8 min (96 atoms, 192 k-points) on 16 vCPUs, summing to 27 min.", "r²SCAN relaxation in a fixed cell, 10 runs (96 atoms, 16 k-points): from 32 s (4 steps) to 4.6 min (8 steps) on 16 vCPUs, summing to 16 min.", "Together these used 11 vCPU-hours.", "Its runs, timed or not, include those on the perfect crystal, but not any shared ones behind its elements' energies and its competing phases."]}}